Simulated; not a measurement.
{"formula": "Rb3KRe2O9", "space_group": "P6_3/mmc", "property": "relaxed structure and formation energy", "method": {"name": "r²SCAN", "program": "dft", "known_error": "On oxides and halides in our tests, it missed measured formation enthalpies by 0.07 eV per atom and volumes by 1% on average. Its competing phases and elements may have used any of our builds. Put on one zero, their energies agreed within 0.13 meV per atom in nine of ten, but about one magnetic run in fifty ended in another state."}, "notes": ["The values with spin–orbit coupling rest on a further run, with no atom moved. All the others leave it out.", "The hull is built from a list of measured and predicted phases of these elements, in the same method. Most of those were relaxed by a learned potential and then loosely by DFT, which in a few left the potential's cell as it was.", "In our tests the cohesive energies of 22 transition metals missed by 0.4 eV per atom on average, and a compound carries its elements' errors in proportion.", "A label such as Rb1 counts that element's sites, in the structure's order.", "The formation energy is relative to bcc Rb, bcc K, hcp Re and O₂ molecules.", "Our list of phases has no other structure of this formula, so none was compared.", "The gap in r²SCAN is typically 20 to 30% too narrow, by our tests."], "caution": "Some of these results are doubtful; see the notes after them.", "values": {"formation_energy_eV_per_atom": -2.008, "energy_above_hull_meV_per_atom": 0, "cohesive_energy_eV_per_atom": 4.92, "band_gap_eV": 2.39, "gap_is_direct": true, "least_direct_gap_eV": 2.39, "density_g_per_cm3": 5.08, "volume_Å3_per_atom": 17.7, "magnetic_order": "none", "formation_energy_with_spin_orbit_eV_per_atom": -1.999, "band_gap_with_spin_orbit_eV": 2.3, "least_direct_gap_with_spin_orbit_eV": 2.3, "dimensions_of_bonding": 3, "is_polar": false, "nearest_neighbours_Å": {"Re–O": 1.76, "K–O": 2.63, "Rb–O": 2.94}, "neighbours": {"Rb1": "12 O (6 at 3.03 and 6 at 3.16 Å) [distorted RbO₁₂ anticuboctahedron]", "Rb2": "9 O (3 at 2.94 and 6 at 3.15 Å)", "K": "6 O at 2.63 Å [KO₆ octahedron, angles 84 to 96°]", "Re": "6 O (3 at 1.76 and 3 at 2.03 Å) [ReO₆ octahedron, uneven bonds, angles 75 to 101°]", "O1": "2 Re at 2.03 Å (91° apart) and 4 Rb (2 at 2.94 and 2 at 3.16 Å)", "O2": "1 Re at 1.76 Å, 1 K at 2.63 Å and 3 Rb (1 at 3.03 and 2 at 3.15 Å)"}, "shortest_distances_of_other_pairs_Å": {"Re–Re": 2.91, "Rb–Re": 3.65, "Rb–K": 3.91, "Rb–Rb": 3.92}, "lowest_mixture_of_other_formulas": [{"formula": "Rb4Re2O9", "space_group": "C2/c", "share_of_atoms": 0.667, "formation_energy_eV_per_atom": -2.002, "structure_is_by_analogy": true}, {"formula": "K3ReO5", "space_group": "P3_121", "share_of_atoms": 0.2, "formation_energy_eV_per_atom": -1.99, "structure_is_by_analogy": true}, {"formula": "RbReO4", "space_group": "I4_1/a", "share_of_atoms": 0.133, "formation_energy_eV_per_atom": -2.05, "structure_is_from": "the Materials Project"}], "energy_above_that_mixture_meV_per_atom": -2}, "structure": {"cell": {"a": 6.265, "c": 15.621}, "sites": [["Rb", "2b", 0, 0, 0.25], ["Rb", "4f", "1/3", "2/3", 0.1244], ["K", "2a", 0, 0, 0], ["Re", "4f", "1/3", "2/3", 0.6569], ["O", "6h", 0.5357, 0.0714, 0.25], ["O", "12k", 0.1882, 0.3764, 0.6064]], "relaxed_in": "r²SCAN", "before_relaxation": {"source": "a guess, made by putting other elements into another crystal's structure, and relaxing or resizing it with learned potentials", "space_group": "P6_3/mmc", "cell": {"a": 6.254, "c": 15.856}, "sites": [["Rb", "2b", 0, 0, 0.25], ["Rb", "4f", "1/3", "2/3", 0.1277], ["K", "2a", 0, 0, 0], ["Re", "4f", "1/3", "2/3", 0.6582], ["O", "6h", 0.5358, 0.0716, 0.25], ["O", "12k", 0.1878, 0.3756, 0.6083]]}}, "notes_on_the_results": {"notes": ["A learned potential took the relaxation's first steps, and DFT finished it. Its relaxation looked for no distortion of lower symmetry, except any that an order of spins or orbitals brings. A separate calculation of its harmonic phonons, in the same method, gave an imaginary mode. That may mean that the crystal would distort at 0 K. These values are for the structure as given.", "Through its 6 O, Re shares a face with 1 Re. That count leaves out Rb and K.", "The relaxed crystal is itself among the listed phases, one built by analogy with a form of Rb₃NaRe₂O₉.", "No moments survive from a start with parallel spins.", "The band gap is direct, at Γ."]}, "run_times": {"relaxation_and_ground_state": ["The learned potential PET-MAD, first guess at the structure, which DFT may not use (30 atoms): 14 s on 4 vCPUs (AMD EPYC).", "r²SCAN single point, 2 runs (30 atoms, 32 k-points): 29 s and 78 s (spin-polarised) on 4 vCPUs (Intel Xeon).", "r²SCAN single point (30 atoms, 108 k-points): 6 s on 16 vCPUs (AMD EPYC).", "r²SCAN relaxation (30 atoms, 32 k-points, 6 steps): 13 s on 16 vCPUs (Intel Xeon).", "r²SCAN single point with band energies (30 atoms, 32 k-points, bands at 40 k-points): 8 s on 16 vCPUs (AMD EPYC).", "r²SCAN single point with band energies (30 atoms, 32 k-points, bands at 3 k-points): 9 s on 4 vCPUs (AMD EPYC).", "r²SCAN+SOC single point with band energies (30 atoms, 32 k-points, bands at 8 k-points): 11 s on 16 vCPUs (AMD EPYC).", "Together these used 19 vCPU-minutes."]}}